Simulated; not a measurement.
{"series": "Permittivity and gap: rock-salt MgO with 1 B for Mg in 16 formula units, made neutral, in the lowest arrangement found, stress-free", "what_changes": "what makes it neutral", "about": "These values are gathered from the members' own records, and the series may have further members that aren't given here. A pair of members is compared in the methods that have both. The methods disagree on it if two put it in opposite orders, each by more than any stated margin, and it's otherwise too close to tell if one is within that margin. Signs are counted likewise. A percentage is null where the mean size is within the margin. Agreement between methods doesn't show that they're right.", "quantities": [{"quantity": "1000 over the mean static permittivity", "methods_and_checks": ["DFT in VASP at 0 K, in small ordered cells, from structures that the learned potential PET-MAD proposed. Each functional has its own relaxations. Of the checks against measurements that bear on such cells, r²SCAN+rVV10 passed 2 and missed 1, as the members' records say. It missed the check of changes with doping and alloying. A doped cell is one arrangement in one shape of cell, either of which can decide the sign of a change. Measured films of about Mg₁₃Be₃O₁₆ have a permittivity of 18 (Lee and others), nearly twice MgO's, which this method misses: r²SCAN+rVV10 gives about 9.6, against MgO's 9.5."], "members": [{"member": "1 Li for Mg", "note": "By formal charges, its ions' shifts give a polarisation in µC/cm² of 24.7 in r²SCAN+rVV10, 24.8 in PBEsol and 24.9 in the LDA.", "r²SCAN+rVV10": 104.1, "PBEsol": 97.0, "LDA": 104.3}, {"member": "1 N for O", "note": "By formal charges, its ions' shifts give a polarisation in µC/cm² of 24.6 in r²SCAN+rVV10, 24.6 in PBEsol and 24.8 in the LDA.", "r²SCAN+rVV10": 101.5, "PBEsol": 95.0, "LDA": 102.0}], "agreement": {"margin": 0.8, "all methods": {"on_each_member's_sign": {"agree": 2, "disagree": 0}, "on_each_pair's_order": {"agree": 1, "disagree": 0}}, "PBEsol against r²SCAN+rVV10": {"on_each_member's_sign": {"agree": 2, "disagree": 0}, "on_each_pair's_order": {"agree": 1, "disagree": 0}, "mean_difference": -6.8, "mean_absolute_difference_as_percent_of_the_mean_size": 6.6, "mean_absolute_difference_in_changes_between_members_as_percent_of_their_mean_size": 23.1}, "LDA against r²SCAN+rVV10": {"on_each_member's_sign": {"agree": 2, "disagree": 0}, "on_each_pair's_order": {"agree": 1, "disagree": 0}, "mean_difference": 0.35, "mean_absolute_difference_as_percent_of_the_mean_size": 0.3, "mean_absolute_difference_in_changes_between_members_as_percent_of_their_mean_size": 11.5}}}, {"quantity": "the permittivity between fields of ±1 MV/cm along the most polarisable axis", "methods_and_checks": ["DFT in VASP at 0 K, in small ordered cells, from structures that the learned potential PET-MAD proposed. Each functional has its own relaxations. For such cells it has no check against measurements. A doped cell is one arrangement in one shape of cell, either of which can decide the sign of a change."], "members": [{"member": "1 Li for Mg", "r²SCAN+rVV10": 10.0, "PBEsol": 10.8, "LDA": 10.0}, {"member": "1 N for O", "r²SCAN+rVV10": 9.98, "PBEsol": 10.7, "LDA": 9.92}], "agreement": {"margin": 0.3, "all methods": {"on_each_member's_sign": {"agree": 2, "disagree": 0}, "on_each_pair's_order": {"agree": 0, "disagree": 0, "too_close_to_tell": 1}}, "PBEsol against r²SCAN+rVV10": {"on_each_member's_sign": {"agree": 2, "disagree": 0}, "on_each_pair's_order": {"agree": 0, "disagree": 0, "too_close_to_tell": 1}, "mean_difference": 0.76, "mean_absolute_difference_as_percent_of_the_mean_size": 7.6, "mean_absolute_difference_in_changes_between_members_as_percent_of_their_mean_size": null}, "LDA against r²SCAN+rVV10": {"on_each_member's_sign": {"agree": 2, "disagree": 0}, "on_each_pair's_order": {"agree": 0, "disagree": 0, "too_close_to_tell": 1}, "mean_difference": -0.03, "mean_absolute_difference_as_percent_of_the_mean_size": 0.3, "mean_absolute_difference_in_changes_between_members_as_percent_of_their_mean_size": null}}}, {"quantity": "the gap, in eV", "methods_and_checks": ["DFT in VASP at 0 K, in small ordered cells, from structures that the learned potential PET-MAD proposed. Each functional has its own relaxations, but for the hybrids and any G₀W₀, which are on the r²SCAN+rVV10 structures. Of the checks against measurements that bear on such cells, HSE06 passed 1 and missed none, as the members' records say. A doped cell is one arrangement in one shape of cell, either of which can decide the sign of a change."], "members": [{"member": "1 Li for Mg", "r²SCAN+rVV10": 5.17, "PBEsol": 4.18, "LDA": 4.49, "HSE06": 6.15, "dielectric-dependent hybrid": 7.59}, {"member": "1 N for O", "r²SCAN+rVV10": 4.89, "PBEsol": 3.93, "LDA": 4.25, "HSE06": 5.78, "dielectric-dependent hybrid": 7.09}], "agreement": {"margin": 0.02, "all methods": {"on_each_member's_sign": {"agree": 2, "disagree": 0}, "on_each_pair's_order": {"agree": 1, "disagree": 0}}, "PBEsol against r²SCAN+rVV10": {"on_each_member's_sign": {"agree": 2, "disagree": 0}, "on_each_pair's_order": {"agree": 1, "disagree": 0}, "mean_difference": -0.975, "mean_absolute_difference_as_percent_of_the_mean_size": 19.4, "mean_absolute_difference_in_changes_between_members_as_percent_of_their_mean_size": 10.7}, "LDA against r²SCAN+rVV10": {"on_each_member's_sign": {"agree": 2, "disagree": 0}, "on_each_pair's_order": {"agree": 1, "disagree": 0}, "mean_difference": -0.66, "mean_absolute_difference_as_percent_of_the_mean_size": 13.1, "mean_absolute_difference_in_changes_between_members_as_percent_of_their_mean_size": 14.3}, "HSE06 against r²SCAN+rVV10": {"on_each_member's_sign": {"agree": 2, "disagree": 0}, "on_each_pair's_order": {"agree": 1, "disagree": 0}, "mean_difference": 0.935, "mean_absolute_difference_as_percent_of_the_mean_size": 18.6, "mean_absolute_difference_in_changes_between_members_as_percent_of_their_mean_size": 32.1}, "dielectric-dependent hybrid against r²SCAN+rVV10": {"on_each_member's_sign": {"agree": 2, "disagree": 0}, "on_each_pair's_order": {"agree": 1, "disagree": 0}, "mean_difference": 2.31, "mean_absolute_difference_as_percent_of_the_mean_size": 45.9, "mean_absolute_difference_in_changes_between_members_as_percent_of_their_mean_size": 78.6}}}]}